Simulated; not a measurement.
{"formula": "PdAu2Bi6", "space_group": "P2_1/c", "property": "electric field gradients and quadrupole couplings", "method": {"name": "r²SCAN+rVV10", "program": "our DFT code", "known_error": "These runs use's own PAW data, which differ from the ground state's."}, "notes": ["Spin–orbit coupling is left out, which can move the gradients at and beside Au and Bi. In our tests it moved some heavy elements' by next to nothing, and Bi's in Bi₂Se₃ by over half."], "caution": "Some of these results are doubtful; see the notes after them.", "structure": {"cell": {"a": 7.295, "b": 6.756, "c": 11.898, "beta": 125.43}, "sites": [["Pd", "2a", 0, 0, 0], ["Au", "4e", 0.2872, 0.1523, 0.7692], ["Bi", "4e", 0.1303, 0.542, 0.7716], ["Bi", "4e", 0.2713, 0.6639, 0.0913], ["Bi", "4e", 0.3945, 0.1787, 0.062]], "relaxed_in": "r²SCAN+rVV10", "starting_structure": "a calculated one from the Alexandria database"}, "values": {"sites": {"Pd": {"Vzz_1e21_V_per_m2": 2.46, "asymmetry": 0.31, "isotope": "105Pd", "quadrupole_coupling_size_MHz": 39.2, "highest_NQR_line_MHz": 11.5}, "Au": {"Vzz_1e21_V_per_m2": 8.96, "asymmetry": 0.48, "isotope": "197Au", "quadrupole_coupling_size_MHz": 119, "highest_NQR_line_MHz": 61.5}, "Bi1": {"Vzz_1e21_V_per_m2": 19.6, "asymmetry": 0.65, "Vzz_axis": "at 81° to its shortest bond (to Pd)", "isotope": "209Bi", "quadrupole_coupling_size_MHz": 200, "highest_NQR_line_MHz": 32.2}, "Bi2": {"Vzz_1e21_V_per_m2": -19.5, "asymmetry": 0.6, "Vzz_axis": "towards a neighbouring Pd", "isotope": "209Bi", "quadrupole_coupling_size_MHz": 198, "highest_NQR_line_MHz": 32.1}, "Bi3": {"Vzz_1e21_V_per_m2": -35.1, "asymmetry": 0.66, "Vzz_axis": "towards a neighbouring Pd", "isotope": "209Bi", "quadrupole_coupling_size_MHz": 358, "highest_NQR_line_MHz": 57.5}}}, "ground_state": {"method": "r²SCAN+rVV10", "program": "our DFT code", "energy_above_hull_meV_per_atom": 67, "magnetic_order": "none"}, "notes_on_the_results": {"notes": ["The gradients are for atoms at rest. Vzz is the tensor's principal value of largest size. A coupling is the size of eQVzz/h, for the isotope's tabulated quadrupole moment Q (Stone, IAEA, INDC(NDS)-0833, 2021, and for Bi arXiv:2503.19488). A site's number counts its element's sites in the structure's order.", "By Löwdin's projections in our DFT code, Bi1's p orbital along the axis of Vzz holds 1.02 electrons, and the two across it 1.09 each on average; Bi2's p orbital along the axis of Vzz holds 1.09 electrons, and the two across it 1.04 each on average; Bi3's p orbital along the axis of Vzz holds 1.09 electrons, and the two across it 1.00 each on average. These counts move charge from anions to cations, so they compare only between sites with like neighbours, and to about 0.03 electron. In our tests an imbalance of under 0.2 electron followed the gradient poorly.", "The gradient at Pd is what is left of large parts that cancel. In our repeats of gradients over 0.3 × 10²¹ V/m² that passed our other checks, our DFT code's and VASP's sizes differed by over a quarter at 3 of 36 sites of Pd.", "The gradient at Au is less sure than the known error says. Those of linear gold(I) were 11 to 38% too small, and those of square-planar gold(III) up to 1.9 mm/s off, most of all where the measured one is near zero.", "At Pd and Au, a coarser mesh of k-points may change the gradient by up to a quarter, or by 0.04 × 10²¹ V/m² where it is small."]}, "run_times": {"this_property": ["Our DFT code, r²SCAN+rVV10 single point with electric field gradients (18 atoms, 420 k-points): 50 s on 16 vCPUs (Intel Xeon).", "Our DFT code, r²SCAN+rVV10 single point with electric field gradients on a coarser k-mesh as a check (18 atoms, 200 k-points): 3.7 min on 4 vCPUs (Intel Xeon).", "Our DFT code, r²SCAN+rVV10 single point (18 atoms, 200 k-points): 74 s on 16 vCPUs (Intel Xeon).", "Together these used 48 vCPU-minutes."]}}